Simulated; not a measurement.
{"formula": "SrCoIrO6", "space_group": "P312", "property": "electric field gradients and quadrupole couplings", "method": {"name": "r²SCAN+U (U = 2.3 eV on Co)", "program": "dft", "known_error": "These runs use the DFT code's usual PAW data, as the ground state did."}, "notes": ["The gradients are for atoms at rest. Vzz is the tensor's principal value of largest size. A coupling is the size of eQVzz/h, for the isotope's tabulated quadrupole moment Q (Stone, IAEA, INDC(NDS)-0833, 2021).", "Spin–orbit coupling is left out, which can move the gradients at and beside Ir. In our tests it moved some heavy elements' by next to nothing, and Bi's in Bi₂Se₃ by over half.", "The gradient at Ir depends on how its open d shell is filled, which spin–orbit coupling, left out here, can change. In our tests on four salts of Fe with nearly degenerate d orbitals, the splittings were mostly 1.6 to 3 times too large.", "The remaining notes are on the crystal's structure and ground state.", "The magnetic orders were compared without spin–orbit coupling, which is strong on Ir, and can change which is lowest.", "r²SCAN+U can choose the wrong magnetic order, or give one to a crystal that really has none."], "caution": "Some of these results are doubtful; see the notes after them.", "structure": {"cell": {"a": 5.039, "c": 5.351}, "sites": [["Sr", "1a", 0, 0, 0], ["Co", "1d", "1/3", "2/3", 0.5], ["Ir", "1f", "2/3", "1/3", 0.5], ["O", "6l", 0.0029, 0.3814, 0.6954]], "relaxed_in": "r²SCAN+U (U = 2.3 eV on Co)", "starting_structure": "a calculated one from the Alexandria database"}, "values": {"sites": {"Sr": {"Vzz_1e21_V_per_m2": -4.25, "asymmetry": 0.39, "isotope": "87Sr", "quadrupole_coupling_size_MHz": 31.3, "highest_NQR_line_MHz": 5.16}, "Co": {"Vzz_1e21_V_per_m2": 1.88, "asymmetry": 0.52, "isotope": "59Co", "quadrupole_coupling_size_MHz": 19.0, "highest_NQR_line_MHz": 3.97}, "Ir": {"Vzz_1e21_V_per_m2": 16.1, "asymmetry": 0.67, "Vzz_axis": "at 41° to its shortest bond (to O)", "isotope": "191Ir", "quadrupole_coupling_size_MHz": 317, "highest_NQR_line_MHz": 170}, "O": {"Vzz_1e21_V_per_m2": -5.64, "asymmetry": 0.98, "isotope": "17O", "quadrupole_coupling_size_MHz": 3.49, "highest_NQR_line_MHz": 0.927}}}, "ground_state": {"method": "r²SCAN+U", "program": "dft", "energy_above_hull_meV_per_atom": 26, "magnetic_order": "antiferromagnetic"}, "notes_on_the_results": {"notes": ["By Löwdin's projections in the DFT code, Ir's d orbitals hold 6.50 electrons, and dxy + dx²−y² − (dxz + dyz)/2 − dz² is +0.22, with z along the axis of Vzz. These counts move charge from anions to cations, so they compare only between sites with like neighbours, and to about 0.03 electron. A positive imbalance makes Vzz more positive, but uneven p orbitals, which aren't counted, often outweigh it.", "The gradient at Ir is less sure than the known error says.", "At Sr, Co and O, a coarser mesh of k-points may change the gradient by up to a quarter, or by 0.04 × 10²¹ V/m² where it is small.", "The gradients are those of the magnetic state, whose order, uneven filling of the orbitals or slight distortion can give a site a gradient or an asymmetry that the structure's symmetry forbids. Where it makes a site's atoms differ, the largest is given. Vzz runs from −5.64 to +5.18 at O. An NQR line leaves out the hyperfine field of that order, which would split it.", "Where the asymmetry is near 1, Vzz's sign and axis say little.", "The remaining notes are on the crystal's structure and ground state.", "In its magnetic order, a distortion strains the crystal by up to 1.2% and shifts atoms by up to 0.03 Å, which is averaged out in the structure that is given.", "The crystal comes out as a metal with its U, which suits insulators: a U favours moments, and an order of charges or orbitals that would open a gap can be missed.", "We don't give the band gap with spin–orbit coupling, which is in doubt."]}, "run_times": {"this_property": ["r²SCAN+U single point with electric field gradients (18 atoms, 864 k-points, spin-polarised): 3.1 min on 16 vCPUs (Intel Xeon).", "r²SCAN+U single point with electric field gradients on a coarser k-mesh as a check (18 atoms, 360 k-points, spin-polarised): 58 s on 16 vCPUs (Intel Xeon).", "r²SCAN+U single point (18 atoms, 360 k-points, spin-polarised): 86 s on 16 vCPUs (AMD EPYC).", "Together these used 88 vCPU-minutes."]}}